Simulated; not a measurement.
{"formula": "C10H4N4S4", "space_group": "P2_1/c", "property": "band gap", "method": {"name": "HSE06, without phonons or spin–orbit coupling, but for the values that name the coupling", "program": "dft", "known_error": ""}, "notes": ["Coordinates of k are in the reciprocal axes of the conventional cell."], "structure": {"cell": {"a": 5.801, "b": 5.751, "c": 17.091, "beta": 101.99}, "sites": [["C", "4e", 0.0775, 0.1693, 0.3136], ["C", "4e", 0.292, 0.2058, 0.2936], ["C", "4e", 0.2982, 0.4976, 0.3774], ["C", "4e", 0.382, 0.6979, 0.4249], ["C", "4e", 0.3905, 0.5211, 0.0096], ["H", "4e", 0.049, 0.5331, 0.2067], ["H", "4e", 0.3656, 0.0989, 0.2526], ["N", "4e", 0.2634, 0.7003, 0.9733], ["N", "4e", 0.4153, 0.1082, 0.8295], ["S", "4e", 0.0277, 0.1262, 0.8804], ["S", "4e", 0.3419, 0.1825, 0.5783]], "relaxed_in": "r²SCAN+rVV10", "starting_structure": "a measured one from the Crystallography Open Database"}, "values": {"band_gap_eV": 2.21, "gap_type": "direct", "valence_top_at": "zone-boundary point k = (0.5, 0, 0)", "conduction_bottom_at": "zone-boundary point k = (0.5, 0, 0)", "least_direct_gap_eV": 2.21, "band_gap_with_spin_orbit_eV": 2.21}, "measured": ["Measured: optical gap 2.61 eV (powder, diffuse reflectance)."], "ground_state": {"method": "r²SCAN+rVV10", "program": "dft", "energy_above_hull_meV_per_atom": 258, "band_gap_eV": 1.67, "magnetic_order": "none"}, "notes_on_the_results": {"notes": ["Spin–orbit coupling doesn't change the gap in r²SCAN on this structure, and so is taken not to change HSE06's."]}, "run_times": {"this_property": ["HSE06 single point with band energies (44 atoms, 18 k-points, bands at 7 k-points): 36 s on 16 vCPUs (Intel Xeon).", "r²SCAN single point (44 atoms, 18 k-points): 10 s on 4 vCPUs (AMD EPYC).", "r²SCAN single point (44 atoms, 80 k-points): 11 s on 16 vCPUs (AMD EPYC).", "r²SCAN single point with band energies, 3 runs (44 atoms, 18 k-points): from 9 s (bands at 10 k-points) to 24 s (bands at 27 k-points) on 16 vCPUs, summing to 43 s.", "r²SCAN+SOC single point with band energies (44 atoms, 18 k-points, with a search for the band edges over many further k-points): 16 s on 16 vCPUs (AMD EPYC).", "Together these used 29 vCPU-minutes.", "Of these, the runs added for a study of the band edges with spin–orbit coupling (methods run: r²SCAN, r²SCAN+SOC) used 19 vCPU-minutes.", "A calculation may also rest on runs that weren't added for it."]}}